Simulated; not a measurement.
{"material": "amorphous Zr₆₄Y₃₆ oxide", "nominal_atomic_percent": {"O": 64.54, "Y": 12.77, "Zr": 22.7}, "how_its_cells_were_made": "The learned potential PET-MAD-S 1.6 cooled 6 melts of about 100 atoms (starting temperature 3800 to 4500 K) at 92 to 290 K/ps, with its pressure corrected to DFT's, to 45% of their starting temperature, and then to 300 K in a few ps. VASP, in r²SCAN+rVV10 without spin, then relaxed each glass's atoms and volume at 0 K. Springs kept the hot anions from pairing. So fast a quench leaves more disorder than a real glass has, and the composition may really crystallise or unmix.", "cells": 6, "density": {"method": "The volume that VASP's r²SCAN+rVV10 gave after the learned potential's quench.", "known_error": "It was 4% from the measured density (root mean square) in 45 oxide glasses and dense films.", "g_per_cm3": 5.45}, "thermal_conductivity": {"method": "Calculated by the harmonic theory of Allen and Feldman, in r²SCAN+rVV10 without spin, by our plane-wave PAW DFT code. That relaxed each cell's atoms again at its volume, to 0.003 eV/Å, and found its force constants by perturbation theory, at 500 eV and Γ. They were interpolated to 4×4×4 wavevectors, with the long-ranged forces of the Born charges. A mode's diffusivity sums its couplings to the others by the heat flux, and we gave that sum's delta function a Gaussian's standard deviation of 1 to 1.1 meV, which is four spacings of the lower half of the modes. The modes have Bose–Einstein statistics, and the structure is frozen at every temperature. Anharmonicity, the long free paths of sound waves, any electrons' heat and a film's interfaces are left out.", "known_error": "It usually reads low, and it failed its check on films. For about 55 bulk oxide glasses at room temperature, it gave a median 0.8 of the measured value, and 0.65 to 1.1 for eight in ten. About a quarter of those were measured as diffusivities, which we multiplied by our own heat capacities. For 19 oxide and nitride films the median was 0.8 too, but that range was 0.5 to 1.6, and it predicted the changes between one laboratory's films no better than assuming none. In–Zn and In–Ga–Zn oxides read 0.45 to 0.75, and no oxide of Hf or Zr could be checked. Other temperatures are nearly unchecked, and the cold values can be much lower still, as Si₃N₄'s was at 100 K.", "numerical_tests": "In tests on three to fourteen oxide cells each, other k-points, a higher cutoff or HSE06 moved the value at 300 K by under 2%. Twice the atoms moved Al₂O₃'s by 2%, and SiO₂'s by −1 ± 8%. VASP's force constants, with our own sum, agreed within 3% in two cells.", "cautions": ["Some of these results are doubtful; see the notes after them."], "at_300_k_w_per_m_k": 1.02, "its_standard_error_over_the_cells": 0.02, "by_cell_at_300_k_w_per_m_k": {"1": 1.05, "2": 1.07, "3": 1.0, "4": 1.07, "5": 0.939, "6": 0.976}, "thermal_diffusivity_at_300_k_mm2_per_s": 0.409, "by_temperature_w_per_m_k": {"100 K": 0.508, "150 K": 0.714, "200 K": 0.855, "250 K": 0.951, "300 K": 1.02, "400 K": 1.09, "500 K": 1.14, "600 K": 1.16}, "notes_on_the_results": {"cautions": ["In cells 2, 4 and 5, the Bragg reflections are near or over our limit for a glass, so there may be some crystalline order.", "In cells 1 and 4, some interpolated modes away from Γ are imaginary, and are left out."]}}, "minimum_thermal_conductivity": {"method": "Cahill and Pohl's formula, for comparison, with the speeds of sound from Voigt's averages of VASP's r²SCAN+rVV10 elastic constants. For those a learned potential proposed how the ions follow a strain.", "known_error": "For about 75 oxides and nitrides, the value at 300 K was a median 1.0 times the measured one, and 0.7 to 1.6 for eight in ten. Such cells' Young's moduli average about a fifth under the measured ones, so the speeds are probably a tenth low.", "longitudinal_and_transverse_speeds_km_per_s": [5.88, 3.03], "at_300_k_w_per_m_k": 1.0, "at_high_temperature_w_per_m_k": 1.2}, "thermodynamics": {"method": "Our harmonic sums over the same r²SCAN+rVV10 modes of our DFT code, at constant volume.", "known_error": "They weren't checked against measurements. They leave out anharmonicity, expansion, the glass transition and the configurational entropy.", "heat_capacity_j_per_g_k": {"100 K": 0.18, "150 K": 0.283, "200 K": 0.361, "250 K": 0.416, "300 K": 0.456, "400 K": 0.505, "500 K": 0.532, "600 K": 0.548}, "vibrational_entropy_at_300_k_j_per_k_and_mole_of_atoms": 19.6, "zero_point_energy_mev_per_atom": 65.1}, "vibrations": {"method": "Our sums over the same harmonic r²SCAN+rVV10 modes and Allen–Feldman diffusivities of our DFT code, with the cells pooled. A participation ratio is 1 where all atoms share a mode's energy equally.", "known_error": "They weren't checked against measurements. In four cells of various glasses, VASP's wavenumbers agreed within about 5 cm⁻¹ (root mean square). So small a cell describes the lowest band poorly, and overstates a localised mode's participation ratio.", "columns": ["per cent of the modes", "their mean diffusivity in mm²/s", "per cent of the conductivity at 300 K", "their mean participation ratio at Γ", "per cent of the infrared intensity at Γ, by the Born charges of every cell"], "by_wavenumber_per_cm": {"0 to 50": [1.1, 1.263, 4.6, 0.18, 0.2], "50 to 100": [5.6, 0.677, 11.7, 0.29, 0.9], "100 to 150": [9.5, 0.526, 15.3, 0.31, 2.1], "150 to 200": [9.7, 0.505, 14.6, 0.37, 4.4], "200 to 250": [9.3, 0.433, 11.5, 0.42, 8.1], "250 to 300": [9.3, 0.366, 9.3, 0.45, 12.5], "300 to 350": [8.7, 0.319, 7.2, 0.44, 17.3], "350 to 400": [8.4, 0.321, 6.5, 0.39, 18.5], "400 to 450": [7.9, 0.315, 5.6, 0.37, 11.2], "450 to 500": [7.6, 0.293, 4.7, 0.36, 8.5], "500 to 550": [6.7, 0.272, 3.5, 0.33, 6.9], "550 to 600": [5.0, 0.261, 2.3, 0.31, 4.6], "600 to 650": [3.4, 0.227, 1.2, 0.28, 1.7], "650 to 700": [3.4, 0.241, 1.2, 0.26, 1.2], "700 to 750": [3.1, 0.19, 0.8, 0.17, 1.1], "750 to 800": [1.2, 0.082, 0.1, 0.08, 0.7], "800 to 850": [0.2, 0.031, 0.0, 0.03, 0.1]}}, "dielectric_response": {"method": "Perturbation theory in r²SCAN+rVV10 by our DFT code, on a shifted 2×2×2 mesh, with the ions' part from the harmonic modes at Γ. One soft mode can dominate that part in a cell, so these are medians over every cell.", "known_error": "These weren't themselves checked against measurements. In 356 oxide cells both constants were a median 2% above those of a method in VASP, whose static constant erred by about 25% against measured oxides. That one was 1.6 to 1.8 times too high for five of nine films with much La or Zr, and only 0.4 to 0.6 of the four highest measured constants, those of Nb₂O₅, SrTa₂O₆, LaLuO₃ and a bismuth borate.", "electronic_dielectric_constant": 4.47, "static_dielectric_constant": 23.5, "mean_born_charges_e": {"O": -2.54, "Y": 3.9, "Zr": 5.06}}, "notes_on_the_results": {"remarks": ["4 of the 6 melts showed Bragg peaks at first, and ended amorphous only when cooled again, faster."]}, "run_times": ["r²SCAN+rVV10 relaxation, perturbation theory with a field and Allen–Feldman sums in our DFT code, 6 runs (96 to 104 atoms): 477 to 616 s each on 16 vCPUs (AMD EPYC)."]}